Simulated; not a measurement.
{"formula": "Rh2FeGa", "space_group": "P4/mmm", "property": "optical response and colour of a metal", "method": {"name": "r²SCAN", "program": "dft", "known_error": "In our tests on 21 metals, its reflectance near 633 nm missed the measured one by 4 percentage points in the median, but by 19 to 28 in copper, TiN and AuAl₂, and in an earlier test by 38 in VN."}, "notes": ["The spectrum is that of independent particles, without local fields or spin–orbit coupling. The free electrons' damping isn't calculated, but taken as 0.1 eV. The transitions between bands are smeared by 0.1 eV, and their lifetimes, which would smooth peaks and dips, are left out.", "A reflectance is a flat surface's at normal incidence, and the colour is that of its mirror reflection in daylight. They and ε are means over polarisations. The film is free-standing and has that mean ε, and the sunlight is AM1.5G. The sphere is far smaller than the wavelength, and a value for a range is a mean over photon energy. The dip is the lowest clear local minimum from 390 to 750 nm, and its place is only rough.", "These are the figures of the magnetic order that is given, and can change much with that order. The plasma energy and colour can be far off if the moments are false.", "The lowest plasmon is taken as the first energy at which ε₁ rises through zero with an ε₂ under 2, or under 5 if that zero is sharp. The strongest peak of energy loss can lie far higher. Over 8 eV ε₁ often grazes zero, so the plasmon can be many eV wide, and another zero could have counted. Its energy hasn't been tested against measurement.", "The remaining notes are on the crystal's structure and ground state.", "r²SCAN puts the magnetic metals Cr, Fe and Co too low in energy beside many of their compounds, so one that has been made can seem unstable, most of all where that element is among its competing phases.", "r²SCAN can give a metal moments that are too large, or that the real one lacks, and can choose the wrong order."], "values": {"unscreened_plasma_energy_of_free_electrons_eV": 2.66, "least_unscreened_plasma_energy_over_polarisations_eV": 2.3, "polarisation_of_plasmon_and_onset": "across c", "lowest_plasmon_eV": 19.33, "interband_onset_eV": null, "reflectance_percent": {"450 nm": 58, "550 nm": 57, "633 nm": 58, "650 nm": 59}, "permittivity_at_633_nm": {"ε1": 6.5, "ε2": 32}, "dip_in_reflectance": {"wavelength_nm": 500, "reflectance_percent": 55}, "interband_ε2": {"0.5 eV": 54, "0.75 eV": 27, "1 eV": 23, "1.25 eV": 24, "1.5 eV": 28, "2 eV": 30, "3 eV": 21, "5 eV": 7.0}, "colour_CIELAB": {"L*": 80, "a*": 2, "b*": -1, "C*": 2}, "sunlight_absorbed_by_an_opaque_piece_percent": 44, "daylight_through_a_10_nm_film_percent": 16, "width_of_hyperbolic_range_eV": 0.0, "absorption_of_a_small_sphere_in_water_um2_per_um3": {"400 to 700 nm": 9.8, "700 to 1350 nm": 3.2}, "mean_interband_ε2_from_800_to_2500_nm": 29}, "structure": {"cell": {"a": 4.228, "c": 2.988}, "sites": [["Rh", "2e", 0, 0.5, 0.5], ["Fe", "1a", 0, 0, 0], ["Ga", "1c", 0.5, 0.5, 0]], "relaxed_in": "r²SCAN", "starting_structure": "a calculated one from the Open Quantum Materials Database"}, "ground_state": {"method": "r²SCAN", "program": "dft", "energy_above_hull_meV_per_atom": 21, "magnetic_order": "antiferromagnetic"}, "notes_on_the_results": {"notes": ["The free electrons' plasma energy is 2.66 eV (2.8 across c and 2.3 along c). The plasmon is given for light polarised across c, where the crystal conducts best. That polarisation's ε₁ first rises through zero at 0.46 eV, but with an ε₂ of 48 that is too damped to count as a plasmon. The lowest zero that is sharp, or has little loss, is the plasmon at 19.33 eV.", "Up to 8 eV, the mean ε₂ of the transitions between bands has a local peak of 35 at 1.8 eV. For light polarised across c, the ε₂ of the transitions between bands is already over 1 at 0.3 eV, the lowest energy that is looked at, so no onset is given. A clear window, in which it stays under 1 just above the plasmon, is looked for only where the plasmon lies under 5 eV.", "The absorption of a small sphere of it in water has no strong, clear peak between 0.5 and 5 eV, but rises to 70 μm² per μm³ by 5 eV. The sphere's plasmon needs ε₁ near −3.5 and a small ε₂.", "From 5.43 eV to 6.39 eV, ε₁ is negative for one polarisation and positive for another, and that is the widest of several such stretches. But to count as hyperbolic it has to be larger in size than ε₂ in both, and no such range is 0.05 eV wide. Within that stretch it comes nearest at 5.54 eV, where ε is −1.0 + 6.9i across c and 0.77 + 5.1i along c.", "The remaining notes are on the crystal's structure and ground state.", "The crystal lies 21 meV per atom above another structure of this formula, one from the Materials Project in space group Fm-3m."]}, "run_times": {"this_property": ["r²SCAN single point with independent-particle optics (8 atoms, 810 k-points, 405-point k-mesh for the optics, 129 bands, k·p interpolation between the k-points, spin-polarised): 2.2 min on 4 vCPUs (AMD EPYC)."]}}